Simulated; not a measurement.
{"formula": "HfMo2O8", "space_group": "C2/c", "property": "large polarons", "method": {"name": "r²SCAN, by Fröhlich's model and Feynman's solution of it, from the band masses, the Born charges and the vibrations at Γ", "program": "dft", "known_error": "In our tests on six simple semiconductors and halides, the electrons' coupling lay within 20% of the value that follows from measurements in five (listed by Devreese, arXiv:cond-mat/0004497) and was half of it in CuCl (whose measured phonon we took from memory), and holes, edges of d or f bands and compounds of Pb, Bi or Po weren't tested."}, "notes": ["Spin–orbit coupling is left out. Where an edge is made of the levels of Hf, other than s levels, it can change that carrier's mass severalfold, and the other values change with the mass.", "Masses are in electron masses, at the polar phonons' energy from each band edge, and α is the Fröhlich coupling. The model leaves out short-range forces, which can trap a carrier whatever its α.", "Here k is in the reciprocal vectors of the cell that is given.", "The remaining notes are on the crystal's structure and ground state.", "In a wide-gap oxide of Ti, V, Nb, Ta, Mo or W, the gap in r²SCAN is typically 0 to 15% below the measured edge of absorption, by our tests."], "caution": "Some of these results are doubtful; see the notes after them.", "structure": {"cell": {"a": 11.455, "b": 7.881, "c": 7.444, "beta": 122.29}, "sites": [["Hf", "4e", 0, 0.0192, 0.25], ["Mo", "8f", 0.2179, 0.2781, 0.7577], ["O", "8f", 0.093, 0.1127, 0.5799], ["O", "8f", 0.1334, 0.4629, 0.6639], ["O", "8f", 0.1451, 0.2034, 0.2872], ["O", "8f", 0.1533, 0.1644, 0.9381]], "relaxed_in": "r²SCAN", "starting_structure": "a calculated one from the Materials Project"}, "values": {"electron_frohlich_coupling": 2.92, "electron_polaron_binding_meV": 206, "electron_polaron_mass_m_e": 3.8, "hole_frohlich_coupling": null, "hole_polaron_binding_meV": null, "hole_polaron_mass_m_e": null, "mean_longitudinal_polar_phonon_meV": 68}, "ground_state": {"method": "r²SCAN", "program": "dft", "energy_above_hull_meV_per_atom": 0, "magnetic_order": "none"}, "notes_on_the_results": {"notes": ["ε∞ is 4.47 and ε₀ is 12.7, and 1/ε∞ − 1/ε₀, as a mean over directions, is 0.144. The longitudinal polar modes that screen most lie between 26 and 116 meV. One mean stands for them only roughly.", "Electrons, at Γ: the conductivity mass is 2.0, and α uses ⟨√m⟩² = 1.9. Summed over the polar modes, α is 2.92, and with a mean phonon of 68 meV the length √(ħ/2mω) is 5.5 Å. The polaron is bound by 206 meV, and its mass is 3.8. So heavy a carrier, with so short a length, may really be a small polaron, which this model doesn't describe.", "Holes, at a point near k = (0.12, 0, 0.37): the conductivity mass is 3.8, and α uses ⟨√m⟩² = 3.8. Summed over the polar modes, α is 4.10, and with a mean phonon of 68 meV the length √(ħ/2mω) is 3.8 Å. The polaron is bound by 297 meV, and its mass is 13. With the band's anisotropy, the coupling adds to the polaron's mass, to first order, as α = 5.13 would in a round band. By direction and band, the masses run from about 1.9 to 15 or more, so one mass stands for them only roughly. So heavy a carrier, with so short a length, may really be a small polaron, which this model doesn't describe. Many carriers would lie further from the edge than the band was followed, so the conductivity mass and the polaron's mass are rough. The band is no ellipsoid, and by a rough estimate its warping could change the polaron's mass by over a fifth. None of these numbers for the holes counts as a value, since in r²SCAN another valley at the zone-boundary point k = (1, 0, 0), or a flat stretch of the band, lies within 0.05 eV of their edge, and the model leaves that out.", "Each band within 0.12 eV of an edge is calculated out to 0.4 Å⁻¹ from it, and interpolated smoothly between the calculated directions. The conductivity mass is from the carriers' mean squared speed in those bands, by Boltzmann's weights. Their kT is set to two fifths of the phonons' energy, so that a parabolic band's current would be carried at that energy.", "For the coupling and the range of masses, a band is taken as a parabola in each direction, which understates α and the polaron's mass where it flattens further out. Where it doesn't reach the phonons' energy, the parabola is fitted where it comes nearest to that, and is rough. In the coupling, a split-off band counts by its Boltzmann factor at 300 K, or is left out if it's over 0.04 eV away and flat in some direction. A polaron's mass is the conductivity mass times the factor that Feynman's whole solution gives for the ellipsoid that best fits its band."]}, "run_times": {"this_property": ["r²SCAN DFPT Γ-point phonons, permittivity and Born charges with their ground state (22 atoms, 36 k-points, 4×4×4 k-mesh for the field's response in a reduced basis): 21 min on 16 vCPUs (Intel Xeon).", "r²SCAN single point with band energies, 2 runs (22 atoms, 36 k-points): 14 s (bands at 105 k-points) and 19 s (bands at 197 k-points) on 16 vCPUs (AMD EPYC).", "r²SCAN single point with band energies, 3 runs (22 atoms, 36 k-points): from 8 s (bands at 1 k-point) to 21 s (bands at 5 k-points) on 4 vCPUs, summing to 50 s.", "Together these used 5.8 vCPU-hours."]}}